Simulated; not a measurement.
{"formula": "V2RuB2", "space_group": "P4/mbm", "property": "relaxed structure and formation energy", "method": {"name": "r²SCAN", "program": "dft", "known_error": "On magnetic metals in our tests, it missed measured formation enthalpies by 0.08 eV per atom and volumes by 2% on average. Its competing phases and elements may have used any of our builds. Put on one zero, their energies agreed within 0.13 meV per atom in nine of ten, but about one magnetic run in fifty ended in another state."}, "notes": ["A learned potential took the relaxation's first steps, and DFT finished it. No distortion of lower symmetry was looked for, except any that an order of spins or orbitals brings, so the crystal may be unstable against one.", "The hull is built from a list of measured and predicted phases of these elements, in the same method. Most of those were relaxed by a learned potential and then loosely by DFT, which in a few left the potential's cell as it was.", "In our tests the cohesive energies of 22 transition metals missed by 0.4 eV per atom on average, and a compound carries its elements' errors in proportion.", "The states at the Fermi level are averaged over about 0.1 eV.", "The formation energy is relative to bcc V, hcp Ru and α-rhombohedral B.", "Our list of phases has no other structure of this formula, so none was compared."], "caution": "Some of these results are doubtful; see the notes after them.", "structure": {"cell": {"a": 5.736, "c": 3.02}, "sites": [["V", "4g", 0.1722, 0.6722, 0], ["Ru", "2b", 0, 0, 0.5], ["B", "4h", 0.3882, 0.8882, 0.5]], "relaxed_in": "r²SCAN", "before_relaxation": {"source": "a calculated one from the Alexandria database", "space_group": "P4/mbm", "cell": {"a": 5.775, "c": 3.028}, "sites": [["V", "4g", 0.1717, 0.6717, 0], ["Ru", "2b", 0, 0, 0.5], ["B", "4h", 0.3887, 0.8887, 0.5]]}}, "values": {"formation_energy_eV_per_atom": -0.673, "energy_above_hull_meV_per_atom": 61, "cohesive_energy_eV_per_atom": 6.28, "band_gap_eV": 0.0, "states_at_fermi_level_per_eV_per_atom": 0.7, "unenhanced_sommerfeld_coefficient_mJ_per_K2_per_mol_of_atoms": 1.65, "density_g_per_cm3": 7.51, "volume_Å3_per_atom": 9.94, "magnetic_order": "ferromagnetic", "kind_of_order_is_decided_in_this_method": false, "net_moment_μB_per_formula_unit": 0.69, "dimensions_of_bonding": 3, "is_polar": false, "nearest_neighbours_Å": {"B–B": 1.81, "V–B": 2.25, "Ru–B": 2.32}, "neighbours": {"V": "6 B (4 at 2.25 and 2 at 2.31 Å), 4 Ru at 2.61 Å and 7 V (1 at 2.79, 4 at 3.00 and 2 at 3.02 Å)", "Ru": "4 B at 2.32 Å, 8 V at 2.61 Å and 2 Ru at 3.02 Å", "B": "1 B at 1.81 Å, 6 V (4 at 2.25 and 2 at 2.31 Å) and 2 Ru at 2.32 Å"}, "lowest_mixture_of_other_formulas": [{"formula": "VB", "space_group": "Cmcm", "share_of_atoms": 0.8, "formation_energy_eV_per_atom": -0.917, "structure_is_from": "the Materials Project"}, {"formula": "Ru", "share_of_atoms": 0.2}], "energy_above_that_mixture_meV_per_atom": 61}, "notes_on_the_results": {"notes": ["The magnetic order is undecided, since the lowest states are too close to rank with confidence. DFT often gives a metal weak moments that the real one lacks, so this one's may not be real."]}, "run_times": {"relaxation_and_ground_state": ["The learned potential PET-OMat, first guess at the structure, which DFT may not use (10 atoms): 10 s on 4 vCPUs (AMD EPYC).", "r²SCAN single point, 8 runs (10 atoms): from 9 s (448 k-points, light settings) to 54 s (448 k-points, spin-polarised, light settings) on 4 vCPUs (Intel Xeon), summing to 3.1 min.", "r²SCAN single point, 3 runs (20 atoms, 250 k-points, spin-polarised, light settings): 20 to 38 s each on 16 vCPUs (Intel Xeon), summing to 84 s.", "r²SCAN relaxation, 3 runs (10 atoms): from 12 s to 15 s (both of those: 384 k-points, spin-polarised, 5 steps) on 16 vCPUs (Intel Xeon), summing to 40 s.", "r²SCAN single point with band energies (10 atoms, 882 k-points, bands at 213 k-points, spin-polarised): 14 s on 16 vCPUs (Intel Xeon).", "Together these used 50 vCPU-minutes."]}}